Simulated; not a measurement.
{"formula": "La2MoC2", "space_group": "Pnma", "property": "orbital make-up of the electronic states", "method": {"name": "r²SCAN, with Löwdin's projections of the states", "program": "our DFT code", "known_error": "In our tests on 61 crystals, our DFT code and VASP agreed within 0.05 eV on a centre and 1 point on a share nine times in ten, but another choice of orbitals often changes a share by 10 to 60% of itself, and typically moves a centre by 0.1 eV, or by 0.3 for an early metal's d and 0.7 for a metal's p."}, "notes": ["Our DFT code projects the states on free atoms' orbitals, made orthogonal by Löwdin's method, and our own script averages over energy, so counts and shares are approximate.", "A shell's centre is the mean energy of the middle 80% of its filled states, over all its element's atoms, and its marks are the means around their 10% and 90% points. Its count includes its share of the bonds, so a formally empty shell has one too.", "Energies are from the Fermi level, and states are counted down to −12 eV, or −17 for La 5d, Mo 4d and C 2p. A shell may have gaps between its marks, so its centre is a mean and needn't be a level. Weight in a distant band can pull a mark far out, and the centre too.", "Densities of states are of both spins, and are converged to about 5%, except beside narrow peaks and in dips. Those at the Fermi level are averaged over about 0.1 eV, so beside a steep edge they take in its tail.", "The rest of the states lies in shells that aren't named, such as most elements' outer s, or in no orbital, as between the atoms. Most metals' empty p shells aren't projected on, so their neighbours' counts and shares take in part of that weight.", "The d shell of La is wide enough to take in part of the neighbours' states, so its weight in the filled states and at the Fermi level can be too high.", "The f shell of La is empty in the free atom, so its count is mixed in from other states, and its weight in the filled states and at the Fermi level depends much on the projection."], "structure": {"cell": {"a": 6.84, "b": 5.508, "c": 10.583}, "sites": [["La", "4c", 0.032, 0.25, 0.2155], ["La", "4c", 0.1911, 0.25, 0.5491], ["Mo", "4c", 0.226, 0.25, 0.8558], ["C", "4c", 0.3011, 0.25, 0.0313], ["C", "4c", 0.4611, 0.25, 0.7427]], "relaxed_in": "r²SCAN", "starting_structure": "a calculated one from the Alexandria database"}, "values": {"filled_shells": {"La 5d": {"electrons_per_atom": 2.0, "centre_eV": null, "lower_mark_eV": null, "upper_mark_eV": -0.3}, "La 4f": {"electrons_per_atom": 0.2, "centre_eV": -1.72, "lower_mark_eV": -5.5, "upper_mark_eV": -0.2}, "Mo 4d": {"electrons_per_atom": 5.0, "centre_eV": -2.45, "lower_mark_eV": null, "upper_mark_eV": -0.5}, "C 2p": {"electrons_per_atom": 3.2, "centre_eV": -2.48, "lower_mark_eV": -3.8, "upper_mark_eV": -1.1}}, "states_at_the_fermi_level_per_eV_per_atom": 0.51, "mean_states_per_eV_per_atom_in_ranges_from_the_fermi_level": {"−1.5 to 0 eV": 0.67, "−0.3 to 0 eV": 0.63, "0 to 0.3 eV": 0.43, "0 to 1.5 eV": 0.51}, "shares_at_the_fermi_level_percent": {"La 5d": 40, "Mo 4d": 35, "C 2p": 10, "La 4f": 6, "the rest": 9}, "states_at_the_fermi_level_per_eV_per_atom_of_its_element": {"La 5d": 0.52, "La 4f": 0.071, "Mo 4d": 0.89, "C 2p": 0.13}}, "ground_state": {"method": "r²SCAN", "program": "our DFT code", "energy_above_hull_meV_per_atom": 34, "magnetic_order": "none"}, "notes_on_the_results": {"notes": ["Part of La 5d lies far down, among the s bands, which pull its lower mark down to −7.9 eV, and can pull its centre too, which comes out at −2.22 eV, so neither is given as a value.", "Part of Mo 4d lies far down, among the s bands, which pull its lower mark down to −6.6 eV, so that isn't given as a value.", "Within 1.5 eV of the Fermi level the density of states, per eV and atom and averaged over about 0.1 eV, is highest (1.19) at the lower end of that range. Within 1.5 eV of the Fermi level it is lowest (0.33) at +0.90 eV.", "The remaining notes are on the crystal's structure and ground state.", "The crystal lies 34 meV per atom above another structure of this formula, one built by analogy with a form of Pr₂MoC₂, in space group P4_2/mnm."]}, "run_times": {"this_property": ["Our DFT code, r²SCAN single point with density of states (20 atoms, 140 k-points, 840-point k-mesh for the density of states): 2.7 min on 16 vCPUs (Intel Xeon)."]}}